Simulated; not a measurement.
{"formula": "SrPdPtIn2", "space_group": "P4/nmm", "property": "optical response and colour of a metal", "method": {"name": "r²SCAN", "program": "dft", "known_error": "In our tests on 21 metals, its reflectance near 633 nm missed the measured one by 4 percentage points in the median, but by 19 to 28 in copper, TiN and AuAl₂, and in an earlier test by 38 in VN."}, "notes": ["The spectrum is that of independent particles, without local fields or spin–orbit coupling. The free electrons' damping isn't calculated, but taken as 0.1 eV. The transitions between bands are smeared by 0.1 eV, and their lifetimes, which would smooth peaks and dips, are left out.", "A reflectance is a flat surface's at normal incidence, and the colour is that of its mirror reflection in daylight. They and ε are means over polarisations. The film is free-standing and has that mean ε, and the sunlight is AM1.5G. The sphere is far smaller than the wavelength, and a value for a range is a mean over photon energy.", "The lowest plasmon is taken as the first energy at which ε₁ rises through zero with an ε₂ under 2, or under 5 if that zero is sharp. The strongest peak of energy loss can lie far higher. Over 8 eV ε₁ often grazes zero, so the plasmon can be many eV wide, and another zero could have counted. Its energy hasn't been tested against measurement."], "values": {"unscreened_plasma_energy_of_free_electrons_eV": 4.77, "least_unscreened_plasma_energy_over_polarisations_eV": 3.57, "polarisation_of_plasmon_and_onset": "across c", "lowest_plasmon_eV": 10.56, "interband_onset_eV": null, "reflectance_percent": {"450 nm": 47, "550 nm": 65, "633 nm": 66, "650 nm": 66}, "permittivity_at_633_nm": {"ε1": -9.8, "ε2": 12}, "interband_ε2": {"0.5 eV": 86, "0.75 eV": 57, "1 eV": 36, "1.25 eV": 22, "1.5 eV": 16, "2 eV": 11, "3 eV": 6.7, "5 eV": 5.1}, "plasmonic_quality_−ε1/ε2_at_633_nm": 0.83, "colour_CIELAB": {"L*": 84, "a*": -4, "b*": 13, "C*": 14}, "sunlight_absorbed_by_an_opaque_piece_percent": 32, "daylight_through_a_10_nm_film_percent": 39, "width_of_hyperbolic_range_eV": 0.0, "absorption_of_a_small_sphere_in_water_um2_per_um3": {"400 to 700 nm": 31, "700 to 1350 nm": 5.1}, "mean_interband_ε2_from_800_to_2500_nm": 40}, "structure": {"origin_choice": 2, "cell": {"a": 4.694, "c": 10.629}, "sites": [["Sr", "2c", 0.25, 0.25, 0.2408], ["Pd", "2a", 0.75, 0.25, 0], ["Pt", "2c", 0.25, 0.25, 0.6311], ["In", "2b", 0.75, 0.25, 0.5], ["In", "2c", 0.25, 0.25, 0.8802]], "relaxed_in": "r²SCAN", "starting_structure": "a calculated one from the Open Quantum Materials Database"}, "ground_state": {"method": "r²SCAN", "program": "dft", "energy_above_hull_meV_per_atom": 12, "magnetic_order": "none"}, "notes_on_the_results": {"notes": ["The free electrons' plasma energy is 4.77 eV (5.3 across c and 3.6 along c). The plasmon is given for light polarised across c, where the crystal conducts best. That polarisation's ε₁ first rises through zero at 4.74 eV, but with an ε₂ of 4.1 that is too damped to count as a plasmon. With such a loss a zero counts only if its width is under a fifth of its energy, and this one's width is 3.26 eV. The lowest zero that is sharp, or has little loss, is the plasmon at 10.56 eV.", "For light polarised across c, the ε₂ of the transitions between bands is already over 1 at 0.3 eV, the lowest energy that is looked at, so no onset is given. A clear window, in which it stays under 1 just above the plasmon, is looked for only where the plasmon lies under 5 eV.", "At 633 nm, by axis, ε is −7.5 + 12i across c and −14 + 11i along c. Depending on the polarisation, it reflects 61% across c and 76% along c, a contrast of 15 points.", "The absorption of a small sphere of it in water has no strong, clear peak between 0.5 and 5 eV, but rises to 72 μm² per μm³ by 5 eV. The sphere's plasmon needs ε₁ near −3.5 and a small ε₂.", "From 5.56 eV to 6.34 eV, ε₁ is negative for one polarisation and positive for another, and that is the widest of several such stretches. But to count as hyperbolic it has to be larger in size than ε₂ in both, and no such range is 0.05 eV wide. Within that stretch it comes nearest at 6.16 eV, where ε is 0.28 + 3.9i across c and −0.96 + 3.1i along c."]}, "run_times": {"this_property": ["r²SCAN single point with independent-particle optics (10 atoms, 256 k-points, 128-point k-mesh for the optics, 172 bands, k·p interpolation between the k-points): 2.1 min on 4 vCPUs (AMD EPYC)."]}}